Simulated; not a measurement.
{"material": "amorphous Zn₀.₈Y₀.₂O₁.₁ on GaN", "family": "amorphous insulators on GaN and silicon carbide", "design": {"channel": "GaN", "host": "Zn", "guest": "Y", "share": 0.2, "nitrogen": 0}, "what": "band alignment of amorphous Zn₀.₈Y₀.₂O₁.₁ on GaN(0001)", "method": "The line-up is the mean of 10 stacks in r²SCAN, and the insulator's edges are the median of 6 vibrating cells in dielectric-dependent PBE0. All were quenched with the learned potential PET-MAD. The channel's edges are HSE06's, with spin–orbit coupling. The code is our DFT code, but for the channel's lattice and spin–orbit shift and the permittivity, which are VASP's. The interfaces are abrupt, with no interlayer. A stack has a gap if r²SCAN gives it over 0.3 eV at its one k-point. The others are averaged in, and the barriers are unsound if they are the majority. The optical permittivity is from r²SCAN in VASP.", "check_against_measurements": {"summary": "Barriers for holes were compared with 18 photoemission values from three groups, mostly of simple oxides on GaN. A change of insulator within one group's values was 0.63 eV off, against 1.03 eV for predicting no change, but among the metal oxides alone it was hardly better than predicting no change. Barriers for electrons failed the same check (1.6 eV off, no better than no change), and oxynitrides, the interface's own dipole and the other properties are unchecked.", "properties": {"barrier for holes": {"bar": "missed, with an error in a change of 0.63 eV, where 0.5 was allowed and predicting no change gives 1.03", "least_change_taken_as_resolved": "0.65 eV"}}, "failed": {"barrier for electrons": "an error in a change of 1.63 eV, against a bar of 0.50 and 1.60 for predicting no change"}}, "known_limit": "Against 12 measured cases on GaN and SiC, ten of this method's conduction edges were within about 0.8 eV, as often high as low. MgO's was about 3 eV too low, and that of an oxide of Al and Ti 1.5 eV too high. So a change in the barrier for electrons between insulators was no better than predicting none.", "caveats": ["By our own rule, a cell is partly crystallised if its cations' strongest Bragg peak is over half a perfect crystal's. Glassy ones have 0.15 to 0.4 of it, and some lie between.", "The hybrid's gaps of these glasses can miss those of real films by about 2 eV either way. Silica's is 9.9 eV against a measured 8.9 (Afanas'ev and Stesmans, 2000), and MgO's barriers on GaN are 2.3 eV for holes and 0.1 for electrons, against a measured 1.2 and 2.8 (Supardan and colleagues, 2019)."], "against_photoemission": "This very pair wasn't compared. In the check's ZnO on GaN, the barrier for holes is 0.71 eV below one group's measured value. This design may miss by another amount.", "percent_of_stacks_with_a_gap": 100.0, "channel_gap_ev": 3.154, "values": {"electron_barrier_ev": -0.121, "hole_barrier_ev": 0.605, "insulator_gap_ev": 3.638, "density_g_cm3": 5.317, "optical_permittivity": 4.023}, "standard_errors_of_sampling": {"electron_barrier_ev": 0.059, "hole_barrier_ev": 0.063, "insulator_gap_ev": 0.03, "density_g_cm3": 0.033, "optical_permittivity": 0.026}, "partly_crystallised_but_counted_with_the_rest": {"stacks": "1 of 10", "cells_of_the_glass": "0 of 6"}, "definitions": "The barrier for holes is the channel's valence edge less the insulator's, and that for electrons is the insulator's conduction edge less the channel's. By our own rule, the glass's valence edge passes over one filled level for every 20 anions, which in oxides usually puts it 0.2 to 0.7 eV under the highest, and with nitrogen can put it further. Its conduction edge passes over up to as many empty levels that are spread over fewer than ten atoms.", "run_times": ["r²SCAN and HSE06 on the channel's crystal in our DFT code (4 atoms): 11 s on 16 vCPUs (Intel Xeon).", "melt, quench and vibrations of the glass with PET-MAD, 6 runs (126 atoms): 2,283 to 2,630 s each on 4 vCPUs (AMD EPYC).", "r²SCAN relaxation of the glass in our DFT code, 6 runs (126 atoms): 142 to 496 s each on 16 vCPUs (Intel Xeon).", "levels of the glass in our DFT code, once with HSE06 and twice with dielectric-dependent PBE0, 6 runs (126 atoms): 652 to 1,145 s each on 16 vCPUs (Intel Xeon).", "melt and quench of the insulator on the channel with PET-MAD, 10 runs (303 atoms): 1,214 to 1,772 s each on 16 vCPUs (AMD EPYC).", "r²SCAN relaxation of the stack in our DFT code, 10 runs (393 atoms): 318 to 1,704 s each on 16 vCPUs (Intel Xeon)."]}